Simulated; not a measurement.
{"formula": "Mn2TiO6", "space_group": "P-31m", "property": "surface energy and band edges", "of": {"face": "(0 0 0 1)", "termination": "half a plane of Ti, with 3 O at 1.13 Å beneath it as cut"}, "method": {"name": "r²SCAN+U (U = 1.7 eV on Mn and 1.4 eV on Ti) on a slab, with HSE06 for the band edges that are marked so", "program": "dft", "known_error": "Magnets with a gap are untested, and on ten faces of other crystals ionisation energies were on average 0.8 eV too low in r²SCAN and 0.4 eV off in HSE06, and up to 1.7 and 1.1 too low. No slab in those tests had a U."}, "notes": ["The slab was started in the crystal's magnetic order, and no other was tried at the face.", "The band edges are the crystal's own, and leave out the face's states in the gap.", "The moments are sizes, for each element's outermost atoms, however deep those lie. Each is within a sphere whose radius is about 0.4 of its atom's shortest bond, so a change in that bond at the face changes the value by that alone.", "The cut leaves half of one plane on each side, and a face that ends in a whole plane can have very different values.", "The cut breaks 15.2 Ti–O (1.98 Å) bonds per nm², for the two new faces together.", "With a U, the d or f electrons at a face may have several states, and no other was sought.", "The slab is bare and stoichiometric. A learned potential (PET-OMat) chose its cut and starting positions, from which r²SCAN+U relaxed it, with its middle held. A reconstruction may have been missed.", "The remaining notes are on the crystal's structure and ground state.", "In our tests on oxides, the gap in r²SCAN with a U missed measured ones by 0.5 eV on average, and was about as often too wide as too narrow.", "r²SCAN+U can choose the wrong magnetic order, or give one to a crystal that really has none."], "caution": "Some of these results are doubtful; see the notes after them.", "values": {"surface_energy_J_per_m2": 1.15, "ionisation_energy_eV": 8.62, "electron_affinity_eV": 6.75, "ionisation_energy_hse06_eV": 9.52, "electron_affinity_hse06_eV": 6.6, "gap_at_face_eV": 1.47, "filled_surface_states_above_valence_top_eV": 0.4, "tensile_surface_stress_averaged_over_directions_N_per_m": -6.3, "outer_atoms_move_out_from_slab_middle_A": {"Ti": -1.51}, "moment_within_spheres_of_topmost_atoms_μB": {"Mn": 2.36}, "their_moment_within_spheres_in_the_crystal_μB": {"Mn": 2.53}}, "structure": {"cell": {"a": 4.78, "c": 4.326}, "sites": [["Mn", "2c", "1/3", "2/3", 0], ["Ti", "1b", 0, 0, 0.5], ["O", "6k", 0.3402, 0, 0.2388]], "relaxed_in": "r²SCAN+U (U = 1.7 eV on Mn and 1.4 eV on Ti)", "starting_structure": "a calculated one from the Open Quantum Materials Database", "slab": {"atoms": 108, "thickness_A": 26.0, "surface_cell": {"a": 4.78, "b": 8.28, "gamma": 90.0}}}, "ground_state": {"method": "r²SCAN+U", "program": "dft", "energy_above_hull_meV_per_atom": 27, "magnetic_order": "antiferromagnetic"}, "notes_on_the_results": {"notes": ["Relaxing forms new Ti–O bonds of 2.08 Å in place of severed ones.", "It moves Ti atoms by up to 1.5 Å, so the values are of a face that has rearranged, and may no longer end as it was cut."]}, "run_times": {"this_property": ["The learned potential PET-OMat, first guess at the structure, which DFT may not use (18 atoms): 13 s on 4 vCPUs (AMD EPYC).", "The learned potential PET-OMat, screening and relaxations of candidate slabs, 4 runs: from 64 s (at most 96 atoms, 1 face) to 6.6 min (at most 96 atoms, 7 faces) on 16 vCPUs, summing to 13 min.", "r²SCAN+U relaxation in a fixed cell, 6 runs (8 k-points, spin-polarised, cell with vacuum): from 54 s (54 atoms, 8 steps) to 2.4 min (108 atoms, 6 steps) on 16 vCPUs (AMD EPYC), summing to 9.5 min.", "r²SCAN+U single point, 10 runs (spin-polarised): from 19 s (36 atoms, 45 k-points) to 2.1 min (108 atoms, 15 k-points, cell with vacuum) on 16 vCPUs (AMD EPYC), summing to 8.5 min.", "r²SCAN+U single point, 2 runs (18 atoms, 90 k-points, spin-polarised): 31 to 35 s each on 4 vCPUs (AMD EPYC).", "r²SCAN+U single point with band energies, 3 runs (spin-polarised, cell with vacuum): from 2.8 min (108 atoms, 10 k-points, bands at 22 k-points) to 4.8 min (108 atoms, 15 k-points, bands at 29 k-points) on 16 vCPUs (AMD EPYC), summing to 11 min.", "r²SCAN+U single point with band energies (18 atoms, 48 k-points, bands at 1 k-point, spin-polarised): 11 s on 4 vCPUs (AMD EPYC).", "HSE06 single point with band energies (18 atoms, 48 k-points, bands at 1 k-point, spin-polarised): 24 s on 16 vCPUs (AMD EPYC).", "HSE06 single point, 3 runs (6 k-points, spin-polarised, cell with vacuum): from 3.3 min to 5.3 min (both of those: 72 atoms) on 16 vCPUs (AMD EPYC), summing to 12 min.", "Together these used 15 vCPU-hours.", "These runs were for 3 cuts of its faces together."]}}